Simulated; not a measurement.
{"formula": "Sr2MgS3", "space_group": "Pnma", "property": "infrared spectrum", "method": {"name": "r²SCAN, from the harmonic vibrations at Γ and the Born charges", "program": "dft", "known_error": "In our tests of r²SCAN on 200 measured infrared and Raman lines of 41 crystals, half of the frequencies were within 1.6% and nine in ten within 7%, soft ones worst, but no intensity was compared with a measurement."}, "notes": ["By symmetry, the optical modes are 12Ag + 6B1g + 12B2g + 6B3g, seen in Raman spectra alone; 11B1u + 5B2u + 11B3u, seen in infrared spectra alone; and 6Au, seen in neither.", "Only a few kinds of bond are examined in naming a mode's motion, so it may also stretch others.", "The lines are at their harmonic, transverse frequencies. Stability away from Γ wasn't calculated. Intensities are areas, averaged over directions and for a mole of the formula as it's written. A relative one has the largest as 100, and is null where symmetry forbids the line. Brackets give the direction of the field that is absorbed. Only the main shares of the kinetic energy are given.", "The remaining notes are on the crystal's structure and ground state.", "The gap in r²SCAN is typically 20 to 30% too narrow, by our tests."], "caution": "Some of these results are doubtful; see the notes after them.", "values": {"infrared_active_lines": 27, "strongest_line_cm-1": 337, "its_intensity_km_per_mol": 335, "total_intensity_km_per_mol": 2209, "highest_polar_longitudinal_frequency_cm-1": 405, "lines": [{"frequency_cm-1": 35, "symmetry": "Ag", "relative_intensity": null, "raman_active": true, "kinetic_energy": "Sr 66%, S 27%"}, {"frequency_cm-1": 51, "symmetry": "Au", "relative_intensity": null, "raman_active": false, "kinetic_energy": "Sr 65%, S 29%"}, {"frequency_cm-1": 55, "symmetry": "B1g", "relative_intensity": null, "raman_active": true, "kinetic_energy": "Sr 67%, S 28%"}, {"frequency_cm-1": 66, "symmetry": "B1u (∥ c)", "relative_intensity": 0, "raman_active": false, "kinetic_energy": "Sr 71%, S 21%"}, {"frequency_cm-1": 75, "symmetry": "B2g", "relative_intensity": null, "raman_active": true, "kinetic_energy": "Sr 72%, S 25%"}, {"frequency_cm-1": 78, "symmetry": "B2u (∥ b)", "relative_intensity": 0, "raman_active": false, "kinetic_energy": "Sr 77%, S 23%"}, {"frequency_cm-1": 82, "symmetry": "B3g", "relative_intensity": null, "raman_active": true, "kinetic_energy": "Sr 84%, S 16%"}, {"frequency_cm-1": 82, "symmetry": "B1g", "relative_intensity": null, "raman_active": true, "kinetic_energy": "Sr 84%, S 16%"}, {"frequency_cm-1": 83, "symmetry": "B2g", "relative_intensity": null, "raman_active": true, "kinetic_energy": "Sr 77%"}, {"frequency_cm-1": 85, "symmetry": "Ag", "relative_intensity": null, "raman_active": true, "kinetic_energy": "Sr 82%"}, {"frequency_cm-1": 90, "symmetry": "B3u (∥ a)", "relative_intensity": 0, "raman_active": false, "kinetic_energy": "Sr 84%"}, {"frequency_cm-1": 91, "symmetry": "Ag", "relative_intensity": null, "raman_active": true, "kinetic_energy": "Sr 89%"}, {"frequency_cm-1": 97, "symmetry": "B3u (∥ a)", "relative_intensity": 3, "raman_active": false, "kinetic_energy": "Sr 85%"}, {"frequency_cm-1": 100, "symmetry": "Au", "relative_intensity": null, "raman_active": false, "kinetic_energy": "Sr 98%"}, {"frequency_cm-1": 101, "symmetry": "B3g", "relative_intensity": null, "raman_active": true, "kinetic_energy": "Sr 100%"}, {"frequency_cm-1": 103, "symmetry": "B3u (∥ a)", "relative_intensity": 2, "raman_active": false, "kinetic_energy": "Sr 73%, S 24%"}, {"frequency_cm-1": 104, "symmetry": "B2g", "relative_intensity": null, "raman_active": true, "kinetic_energy": "Sr 63%, S 26%"}, {"frequency_cm-1": 106, "symmetry": "B1u (∥ c)", "relative_intensity": 22, "raman_active": false, "kinetic_energy": "S 70%, Sr 30%"}, {"frequency_cm-1": 116, "symmetry": "Ag", "relative_intensity": null, "raman_active": true, "kinetic_energy": "Sr 64%, S 21%"}, {"frequency_cm-1": 130, "symmetry": "B1u (∥ c)", "relative_intensity": 21, "raman_active": false, "kinetic_energy": "Sr 78%, S 17%"}, {"frequency_cm-1": 133, "symmetry": "B1u (∥ c)", "relative_intensity": 6, "raman_active": false, "kinetic_energy": "Sr 83%"}, {"frequency_cm-1": 133, "symmetry": "B2g", "relative_intensity": null, "raman_active": true, "kinetic_energy": "Sr 79%"}, {"frequency_cm-1": 135, "symmetry": "B3u (∥ a)", "relative_intensity": 38, "raman_active": false, "kinetic_energy": "S 70%, Sr 29%"}, {"frequency_cm-1": 138, "symmetry": "Au", "relative_intensity": null, "raman_active": false, "kinetic_energy": "S 52%, Mg 32%, Sr 16%"}, {"frequency_cm-1": 139, "symmetry": "B3g", "relative_intensity": null, "raman_active": true, "kinetic_energy": "S 61%, Mg 38%"}, {"frequency_cm-1": 143, "symmetry": "B2u (∥ b)", "relative_intensity": 21, "raman_active": false, "kinetic_energy": "S 44%, Mg 30%, Sr 26%"}, {"frequency_cm-1": 146, "symmetry": "B1g", "relative_intensity": null, "raman_active": true, "kinetic_energy": "S 46%, Mg 35%, Sr 19%"}, {"frequency_cm-1": 146, "symmetry": "Ag", "relative_intensity": null, "raman_active": true, "kinetic_energy": "S 59%, Mg 22%, Sr 19%"}, {"frequency_cm-1": 153, "symmetry": "B3u (∥ a)", "relative_intensity": 18, "raman_active": false, "kinetic_energy": "S 54%, Mg 25%, Sr 21%"}, {"frequency_cm-1": 156, "symmetry": "B1u (∥ c)", "relative_intensity": 3, "raman_active": false, "kinetic_energy": "S 58%, Sr 25%, Mg 17%"}, {"frequency_cm-1": 164, "symmetry": "B2g", "relative_intensity": null, "raman_active": true, "kinetic_energy": "S 57%, Sr 35%"}, {"frequency_cm-1": 165, "symmetry": "Ag", "relative_intensity": null, "raman_active": true, "kinetic_energy": "S 54%, Sr 44%"}, {"frequency_cm-1": 167, "symmetry": "B2u (∥ b)", "relative_intensity": 0, "raman_active": false, "kinetic_energy": "S 74%, Sr 23%"}, {"frequency_cm-1": 169, "symmetry": "B2g", "relative_intensity": null, "raman_active": true, "kinetic_energy": "S 49%, Sr 40%"}, {"frequency_cm-1": 169, "symmetry": "B3g", "relative_intensity": null, "raman_active": true, "kinetic_energy": "S 95%"}, {"frequency_cm-1": 169, "symmetry": "B1g", "relative_intensity": null, "raman_active": true, "kinetic_energy": "S 82%, Sr 17%"}, {"frequency_cm-1": 171, "symmetry": "Au", "relative_intensity": null, "raman_active": false, "kinetic_energy": "S 89%"}, {"frequency_cm-1": 173, "symmetry": "B3u (∥ a)", "relative_intensity": 30, "raman_active": false, "kinetic_energy": "S 67%, Sr 17%, Mg 16%"}, {"frequency_cm-1": 177, "symmetry": "Au", "relative_intensity": null, "raman_active": false, "kinetic_energy": "S 83%"}, {"frequency_cm-1": 178, "symmetry": "B1u (∥ c)", "relative_intensity": 52, "raman_active": false, "kinetic_energy": "S 52%, Sr 40%"}, {"frequency_cm-1": 181, "symmetry": "B2g", "relative_intensity": null, "raman_active": true, "kinetic_energy": "S 55%, Mg 30%, Sr 15%"}, {"frequency_cm-1": 183, "symmetry": "B2u (∥ b)", "relative_intensity": 98, "raman_active": false, "kinetic_energy": "S 82%"}, {"frequency_cm-1": 186, "symmetry": "B3g", "relative_intensity": null, "raman_active": true, "kinetic_energy": "S 80%"}, {"frequency_cm-1": 188, "symmetry": "B1g", "relative_intensity": null, "raman_active": true, "kinetic_energy": "S 80%"}, {"frequency_cm-1": 198, "symmetry": "Ag", "relative_intensity": null, "raman_active": true, "kinetic_energy": "S 80%"}, {"frequency_cm-1": 201, "symmetry": "B3u (∥ a)", "relative_intensity": 35, "raman_active": false, "kinetic_energy": "S 85%"}, {"frequency_cm-1": 202, "symmetry": "Ag", "relative_intensity": null, "raman_active": true, "kinetic_energy": "S 77%, Sr 16%"}, {"frequency_cm-1": 211, "symmetry": "B1u (∥ c)", "relative_intensity": 31, "raman_active": false, "kinetic_energy": "S 71%, Mg 22%"}, {"frequency_cm-1": 218, "symmetry": "Ag", "relative_intensity": null, "raman_active": true, "kinetic_energy": "S 93%"}, {"frequency_cm-1": 219, "symmetry": "B2g", "relative_intensity": null, "raman_active": true, "kinetic_energy": "S 88%"}, {"frequency_cm-1": 246, "symmetry": "B2g", "relative_intensity": null, "raman_active": true, "kinetic_energy": "S 96%"}, {"frequency_cm-1": 252, "symmetry": "B1u (∥ c)", "relative_intensity": 12, "raman_active": false, "kinetic_energy": "S 95%"}, {"frequency_cm-1": 253, "symmetry": "B3u (∥ a)", "relative_intensity": 4, "raman_active": false, "kinetic_energy": "S 86%"}, {"frequency_cm-1": 281, "symmetry": "B1u (∥ c)", "relative_intensity": 0, "raman_active": false, "kinetic_energy": "S 94%"}, {"frequency_cm-1": 282, "symmetry": "B2g", "relative_intensity": null, "raman_active": true, "kinetic_energy": "S 91%"}, {"frequency_cm-1": 283, "symmetry": "Ag", "relative_intensity": null, "raman_active": true, "kinetic_energy": "S 92%"}, {"frequency_cm-1": 292, "symmetry": "B3u (∥ a)", "relative_intensity": 3, "raman_active": false, "kinetic_energy": "S 87%"}, {"frequency_cm-1": 321, "symmetry": "Ag", "relative_intensity": null, "raman_active": true, "kinetic_energy": "Mg 59%, S 41%", "motion": "stretches Mg–S"}, {"frequency_cm-1": 322, "symmetry": "B3u (∥ a)", "relative_intensity": 2, "raman_active": false, "kinetic_energy": "Mg 57%, S 43%", "motion": "stretches Mg–S"}, {"frequency_cm-1": 333, "symmetry": "B1u (∥ c)", "relative_intensity": 70, "raman_active": false, "kinetic_energy": "S 51%, Mg 47%", "motion": "stretches Mg–S"}, {"frequency_cm-1": 337, "symmetry": "Au", "relative_intensity": null, "raman_active": false, "kinetic_energy": "Mg 55%, S 45%", "motion": "stretches Mg–S"}, {"frequency_cm-1": 337, "symmetry": "B2u (∥ b)", "relative_intensity": 100, "raman_active": false, "kinetic_energy": "Mg 55%, S 45%", "motion": "stretches Mg–S"}, {"frequency_cm-1": 341, "symmetry": "B3g", "relative_intensity": null, "raman_active": true, "kinetic_energy": "Mg 52%, S 48%", "motion": "stretches Mg–S"}, {"frequency_cm-1": 341, "symmetry": "B1g", "relative_intensity": null, "raman_active": true, "kinetic_energy": "Mg 52%, S 48%", "motion": "stretches Mg–S"}, {"frequency_cm-1": 364, "symmetry": "B1u (∥ c)", "relative_intensity": 0, "raman_active": false, "kinetic_energy": "Mg 71%, S 29%", "motion": "stretches Mg–S"}, {"frequency_cm-1": 365, "symmetry": "B3u (∥ a)", "relative_intensity": 86, "raman_active": false, "kinetic_energy": "Mg 71%, S 28%", "motion": "stretches Mg–S"}, {"frequency_cm-1": 370, "symmetry": "B2g", "relative_intensity": null, "raman_active": true, "kinetic_energy": "S 52%, Mg 45%", "motion": "stretches Mg–S"}, {"frequency_cm-1": 383, "symmetry": "B2g", "relative_intensity": null, "raman_active": true, "kinetic_energy": "Mg 65%, S 34%", "motion": "stretches Mg–S"}, {"frequency_cm-1": 383, "symmetry": "Ag", "relative_intensity": null, "raman_active": true, "kinetic_energy": "Mg 64%, S 34%", "motion": "stretches Mg–S"}]}, "structure": {"cell": {"a": 8.663, "b": 4.122, "c": 16.564}, "sites": [["Sr", "4c", 0.0934, 0.25, 0.2178], ["Sr", "4c", 0.2161, 0.25, 0.9516], ["Mg", "4c", 0.1081, 0.25, 0.6247], ["S", "4c", 0.0357, 0.25, 0.4031], ["S", "4c", 0.1648, 0.25, 0.7695], ["S", "4c", 0.3679, 0.25, 0.5723]], "relaxed_in": "r²SCAN", "starting_structure": "a calculated one from the Open Quantum Materials Database"}, "ground_state": {"method": "r²SCAN", "program": "dft", "energy_above_hull_meV_per_atom": 58, "magnetic_order": "none"}, "notes_on_the_results": {"notes": ["The second strongest line, at 183 cm⁻¹, is 98% as strong as the strongest, so a small error could make them change places.", "The Born charges, as means over directions and each element's atoms, are 2.43 for Sr, 1.87 for Mg and −2.25 for S."]}, "run_times": {"this_property": ["r²SCAN DFPT Γ-point phonons, permittivity and Born charges with their ground state (24 atoms, 30 k-points, further k-points of its own for the field's response): 4.5 min on 16 vCPUs (Intel Xeon)."]}}